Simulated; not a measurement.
{"formula": "ScAuAl4Ge2", "space_group": "R-3m", "property": "surface energy and work function", "of": {"face": "(0 0 0 1)", "termination": "half a plane of Sc, with Ge at 1.56 Å beneath it as cut"}, "method": {"name": "r²SCAN on a slab", "program": "dft", "known_error": "In our r²SCAN tests, work functions were 0.2 eV too low on average and up to 0.7 (37 faces of 16 crystals), and five elements' mean surface energies within 21% of measurement; compounds' are untested."}, "notes": ["The surface stress is rough: in our test on one face of a metal, it went from 0.8 to 1.9 N/m with the mesh and the thickness.", "The cut leaves half of one plane on each side, and a face that ends in a whole plane can have very different values.", "The cut breaks 19.9 Sc–Al (3.42 Å) and 19.9 Sc–Ge (2.87 Å) bonds per nm², for the two new faces together.", "The slab is bare and stoichiometric. A learned potential (PET-OMat) chose its cut and starting positions, from which r²SCAN relaxed it. A reconstruction may have been missed, and no other thickness was tried.", "The values leave out spin–orbit coupling."], "values": {"surface_energy_J_per_m2": 1.23, "work_function_eV": 2.52, "tensile_surface_stress_averaged_over_directions_N_per_m": -0.2, "outer_atoms_move_out_from_slab_middle_A": {"Sc": -0.43}}, "structure": {"cell": {"a": 4.171, "c": 30.032}, "sites": [["Sc", "3a", 0, 0, 0], ["Au", "3b", 0, 0, 0.5], ["Al", "6c", 0, 0, 0.194], ["Al", "6c", 0, 0, 0.4141], ["Ge", "6c", 0, 0, 0.2815]], "relaxed_in": "r²SCAN", "starting_structure": "a guess, made by putting other elements into another crystal's structure, and relaxing or resizing it with learned potentials", "slab": {"atoms": 32, "thickness_A": 20.0, "surface_cell": {"a": 4.17, "b": 7.22, "gamma": 90.0}}}, "ground_state": {"method": "r²SCAN", "program": "dft", "energy_above_hull_meV_per_atom": 0, "magnetic_order": "none"}, "notes_on_the_results": {"notes": ["Another cut of this face gives 1.05 J/m², as the mean of its two sides."]}, "run_times": {"this_property": ["The learned potential PET-OMat, first guess at the structure, which DFT may not use (8 atoms): 9 s on 4 vCPUs (Intel Xeon).", "The learned potential PET-OMat, screening and relaxations of candidate slabs, 3 runs (at most 112 atoms): from 30 s (1 face) to 4.8 min (13 faces) on 16 vCPUs, summing to 6.2 min.", "r²SCAN relaxation in a fixed cell, 5 runs (cell with vacuum): from 19 s (16 atoms, 81 k-points, 5 steps) to 2.1 min (24 atoms, 36 k-points, 7 steps) on 16 vCPUs, summing to 4.5 min.", "r²SCAN single point, 8 runs: from 11 s (16 atoms, 169 k-points, cell with vacuum) to 1.8 min (48 atoms, 42 k-points, cell with vacuum) on 16 vCPUs, summing to 6.2 min.", "r²SCAN single point, 2 runs (8 atoms): 56 s (1,183 k-points) and 75 s (1,300 k-points) on 4 vCPUs (Intel Xeon).", "Together these used 4.6 vCPU-hours.", "These runs were for 5 cuts of its faces together."]}}